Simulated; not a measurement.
{"material": "amorphous Si₀.₇Y₀.₃O₁.₈₅ on InGaAs₂", "family": "amorphous insulators on silicon, germanium and other cubic channels", "design": {"channel": "InGaAs2", "host": "Si", "guest": "Y", "share": 0.3, "nitrogen": 0}, "what": "one cell of amorphous Si₀.₇Y₀.₃O₁.₈₅", "formula": "Y12O74Si28", "method": "Quenched from the melt with the learned potential PET-MAD, which also gave the vibrations, and relaxed with its cell in r²SCAN (our DFT code). The gap with vibrations is from one snapshot, so its difference from the gap at rest is noisy. A gap is at Γ. It passes over one filled level for every 20 anions, and up to as many empty ones that are spread over fewer than ten atoms. The optical permittivity is from r²SCAN in VASP.", "check_against_measurements": {"summary": "This method failed its check, against internal photoemission from one group on 12 channels and photoemission from seven groups on silicon. Between channels, a change in the insulator's conduction edge over the channel's valence edge was 0.68 eV off (root mean square), where 0.5 was allowed and predicting no change gives 0.70. A change of insulator was 0.69 eV off for electrons, against 0.64, and 0.87 for holes, against 0.92. Without silica, both were about twice as far off as predicting no change. Against internal photoemission, the conduction edges of insulators other than silica lay 0.5 eV too low on silicon, on average, and 0.5 eV too high on germanium. Barriers for holes were 0.7 eV too high on average, and Al₂O₃'s and HfO₂'s on silicon 0.9 to 2.3 eV too high. Nine of the alloy channels weren't compared, SiGe among them. The channel's gap, which the barrier for electrons subtracts, is unchecked, as are the density, the permittivity and the bonds.", "properties": {}}, "caveats": ["By our own rule, a cell is partly crystallised if its cations' strongest Bragg peak is over half a perfect crystal's. Glassy ones have 0.15 to 0.4 of it, and some lie between.", "The hybrid's gaps of these glasses can miss those of real films by about 2 eV either way. Silica's is 9.9 eV against a measured 8.9 (Afanas'ev and Stesmans, 2000)."], "quench_ps": 13.8, "partly_crystallised": false, "density_g_cm3": 3.129, "optical_permittivity_zz": 2.602, "gap_ev": {"r2scan": 4.845, "hse06": 5.959, "dielectric_dependent_pbe0": 8.044, "dielectric_dependent_pbe0_with_vibrations": 7.554}, "cations": {"Si": {"anions_around": 4.036, "median_bond_angstrom": 1.626}, "Y": {"anions_around": 6.583, "median_bond_angstrom": 2.326}}, "largest_force_left_ev_angstrom": 0.051, "structure_from_learned_potential": {"lattice_angstrom": [[11.78, 0.0, 0.0], [0.0, 11.78, 0.0], [0.0, 0.0, 11.78]], "sites_fractional": [["Y", 0.3678, 0.2716, 0.8607], ["Si", 0.5056, 0.7697, 0.1613], ["Si", 0.6647, 0.6717, 0.8414], ["Si", 0.7672, 0.2497, 0.242], ["Si", 0.2677, 0.9972, 0.734], ["O", 0.5392, 0.6736, 0.5137], ["O", 0.7304, 0.3252, 0.3527], ["O", 0.7411, 0.4052, 0.9825], ["Si", 0.0559, 0.3819, 0.8147], ["O", 0.2374, 0.2895, 0.5843], ["O", 0.2193, 0.7746, 0.2428], ["O", 0.4651, 0.2836, 0.7146], ["Si", 0.236, 0.7879, 0.3762], ["O", 0.065, 0.1283, 0.1263], ["O", 0.5908, 0.4964, 0.1394], ["O", 0.0392, 0.0951, 0.916], ["O", 0.2045, 0.8817, 0.7776], ["O", 0.1786, 0.6744, 0.4368], ["O", 0.6456, 0.2521, 0.1694], ["Si", 0.1765, 0.1727, 0.5562], ["O", 0.9422, 0.3547, 0.887], ["Y", 0.7674, 0.3235, 0.5391], ["Si", 0.4598, 0.6733, 0.4006], ["Si", 0.3158, 0.3159, 0.2802], ["O", 0.2075, 0.0607, 0.6302], ["O", 0.2467, 0.5293, 0.6856], ["Y", 0.289, 0.4481, 0.5206], ["O", 0.8073, 0.7309, 0.2554], ["O", 0.1161, 0.4977, 0.8609], ["Si", 0.1545, 0.4812, 0.2025], ["O", 0.009, 0.0444, 0.363], ["Y", 0.6901, 0.961, 0.9541], ["Si", 0.8747, 0.0454, 0.3773], ["O", 0.3373, 0.4561, 0.8878], ["O", 0.0289, 0.3929, 0.6807], ["O", 0.3661, 0.7723, 0.4176], ["O", 0.7575, 0.7343, 0.4808], ["Y", 0.8157, 0.6681, 0.6389], ["O", 0.8638, 0.3096, 0.1703], ["Y", 0.4194, 0.4961, 0.0582], ["O", 0.7991, 0.6668, 0.8327], ["Si", 0.9913, 0.4973, 0.6021], ["O", 0.3991, 0.967, 0.7281], ["Si", 0.5124, 0.6261, 0.6397], ["Si", 0.1559, 0.162, 0.9033], ["O", 0.9614, 0.8758, 0.8659], ["O", 0.8041, 0.1214, 0.2859], ["O", 0.5244, 0.7052, 0.2819], ["O", 0.4946, 0.3092, 0.9941], ["Si", 0.2089, 0.1116, 0.1383], ["Si", 0.1452, 0.0216, 0.3634], ["O", 0.9163, 0.8185, 0.6719], ["O", 0.0014, 0.616, 0.668], ["O", 0.407, 0.3785, 0.1973], ["O", 0.2249, 0.202, 0.0141], ["O", 0.9616, 0.7099, 0.4074], ["Si", 0.432, 0.9957, 0.0808], ["O", 0.8573, 0.4843, 0.5695], ["O", 0.1951, 0.0128, 0.2397], ["O", 0.199, 0.13, 0.428], ["O", 0.1479, 0.2786, 0.8271], ["O", 0.2128, 0.4088, 0.3073], ["O", 0.6076, 0.5792, 0.9335], ["O", 0.2694, 0.2065, 0.2191], ["O", 0.9589, 0.0278, 0.6945], ["O", 0.8506, 0.0543, 0.0272], ["O", 0.387, 0.3113, 0.3969], ["O", 0.0386, 0.1913, 0.5687], ["Si", 0.8899, 0.924, 0.753], ["Si", 0.6762, 0.5124, 0.035], ["Si", 0.5474, 0.3686, 0.65], ["O", 0.6344, 0.6282, 0.7081], ["O", 0.7677, 0.9647, 0.7931], ["O", 0.4206, 0.5413, 0.3928], ["O", 0.6064, 0.7925, 0.864], ["O", 0.8386, 0.913, 0.3739], ["O", 0.2971, 0.0149, 0.0677], ["Si", 0.7644, 0.7261, 0.1285], ["Y", 0.0833, 0.7421, 0.7826], ["Si", 0.2478, 0.5394, 0.8211], ["Y", 0.9215, 0.4335, 0.0604], ["O", 0.8344, 0.8084, 0.0411], ["O", 0.4204, 0.7047, 0.0726], ["O", 0.6372, 0.7755, 0.1094], ["O", 0.027, 0.9233, 0.07], ["O", 0.6718, 0.368, 0.7129], ["O", 0.8456, 0.1082, 0.5012], ["O", 0.8443, 0.2212, 0.6823], ["O", 0.0871, 0.4077, 0.1137], ["O", 0.4241, 0.6965, 0.7091], ["O", 0.2497, 0.5531, 0.1316], ["Si", 0.573, 0.2126, 0.056], ["Si", 0.0611, 0.6172, 0.3959], ["Si", 0.9645, 0.8277, 0.9958], ["Y", 0.5422, 0.396, 0.3304], ["O", 0.1767, 0.9014, 0.4263], ["O", 0.4773, 0.4902, 0.6341], ["O", 0.4941, 0.1143, 0.1127], ["O", 0.2518, 0.6689, 0.8753], ["O", 0.7831, 0.5943, 0.0831], ["O", 0.5858, 0.3443, 0.5187], ["O", 0.2584, 0.098, 0.8345], ["Si", 0.8387, 0.7749, 0.3836], ["Si", 0.9848, 0.0562, 0.0421], ["O", 0.0648, 0.5687, 0.2664], ["O", 0.4622, 0.8993, 0.1779], ["Si", 0.9258, 0.1327, 0.6157], ["Y", 0.7647, 0.2751, 0.8479], ["Y", 0.2215, 0.726, 0.0759], ["Y", 0.4173, 0.8229, 0.8343], ["O", 0.0617, 0.5045, 0.4819], ["O", 0.6521, 0.1585, 0.9543], ["O", 0.4919, 0.9511, 0.9659], ["O", 0.0465, 0.7192, 0.9853]]}, "structure_after_r2scan": {"lattice_angstrom": [[12.198, 0.247, -0.276], [0.247, 11.247, -0.061], [-0.276, -0.061, 11.76]], "sites_fractional": [["Y", 0.3716, 0.267, 0.8572], ["Si", 0.5181, 0.7658, 0.1732], ["Si", 0.6719, 0.6492, 0.8454], ["Si", 0.7588, 0.2551, 0.2561], ["Si", 0.2705, 0.9888, 0.7185], ["O", 0.5563, 0.6566, 0.5245], ["O", 0.7171, 0.3208, 0.3702], ["O", 0.7329, 0.3823, 0.9894], ["Si", 0.0569, 0.4095, 0.8125], ["O", 0.2311, 0.2955, 0.5745], ["O", 0.2574, 0.7659, 0.2561], ["O", 0.4655, 0.255, 0.7163], ["Si", 0.2547, 0.7821, 0.3897], ["O", 0.0787, 0.1388, 0.1104], ["O", 0.5883, 0.4924, 0.143], ["O", 0.0535, 0.0943, 0.8963], ["O", 0.1808, 0.891, 0.7421], ["O", 0.1938, 0.6655, 0.442], ["O", 0.6381, 0.2504, 0.1818], ["Si", 0.1844, 0.1676, 0.5509], ["O", 0.946, 0.3905, 0.8729], ["Y", 0.7656, 0.3155, 0.5532], ["Si", 0.4719, 0.6696, 0.4119], ["Si", 0.3146, 0.3125, 0.2776], ["O", 0.2602, 0.0551, 0.5976], ["O", 0.2499, 0.5472, 0.6841], ["Y", 0.2888, 0.4564, 0.5179], ["O", 0.8346, 0.7486, 0.2424], ["O", 0.1225, 0.5319, 0.8512], ["Si", 0.1547, 0.4947, 0.1905], ["O", 0.0007, 0.0165, 0.339], ["Y", 0.6701, 0.9397, 0.9534], ["Si", 0.8777, 0.0446, 0.3759], ["O", 0.3397, 0.4591, 0.8867], ["O", 0.0428, 0.415, 0.675], ["O", 0.3793, 0.771, 0.4441], ["O", 0.7817, 0.6981, 0.4533], ["Y", 0.7873, 0.6679, 0.6326], ["O", 0.8514, 0.3285, 0.2065], ["Y", 0.4191, 0.4946, 0.0645], ["O", 0.7996, 0.6413, 0.8358], ["Si", 0.9829, 0.5149, 0.595], ["O", 0.3922, 0.9426, 0.7516], ["Si", 0.5164, 0.6052, 0.6455], ["Si", 0.1628, 0.1674, 0.8892], ["O", 0.9309, 0.8534, 0.8408], ["O", 0.7998, 0.1163, 0.2828], ["O", 0.5328, 0.7023, 0.2962], ["O", 0.4951, 0.3094, 0.9935], ["Si", 0.2135, 0.1024, 0.1314], ["Si", 0.1338, 0.0145, 0.3516], ["O", 0.7717, 0.8503, 0.6757], ["O", 0.98, 0.6467, 0.6558], ["O", 0.4054, 0.3701, 0.1997], ["O", 0.2387, 0.1827, 0.0049], ["O", 0.985, 0.7417, 0.4032], ["Si", 0.4348, 0.9905, 0.0907], ["O", 0.8558, 0.4795, 0.5724], ["O", 0.1832, 0.0006, 0.2288], ["O", 0.1627, 0.1377, 0.4164], ["O", 0.1502, 0.3015, 0.839], ["O", 0.2149, 0.4141, 0.2948], ["O", 0.6088, 0.5711, 0.9391], ["O", 0.2743, 0.1937, 0.2183], ["O", 0.9362, 0.9926, 0.6724], ["O", 0.8901, 0.2013, 0.0014], ["O", 0.3791, 0.3046, 0.3997], ["O", 0.066, 0.1591, 0.6122], ["Si", 0.8461, 0.934, 0.7496], ["Si", 0.6737, 0.497, 0.044], ["Si", 0.5454, 0.3365, 0.6516], ["O", 0.6342, 0.5974, 0.7164], ["O", 0.7778, 0.025, 0.8311], ["O", 0.4255, 0.5379, 0.3982], ["O", 0.6136, 0.7817, 0.8604], ["O", 0.8284, 0.9172, 0.3993], ["O", 0.3011, 0.9859, 0.0747], ["Si", 0.7711, 0.7202, 0.1265], ["Y", 0.089, 0.7444, 0.785], ["Si", 0.2546, 0.5519, 0.8198], ["Y", 0.9149, 0.3955, 0.0588], ["O", 0.8255, 0.7988, 0.0265], ["O", 0.4312, 0.7072, 0.0798], ["O", 0.6433, 0.7726, 0.1196], ["O", 0.9413, 0.9738, 0.0389], ["O", 0.6663, 0.3365, 0.7178], ["O", 0.877, 0.1305, 0.4924], ["O", 0.8646, 0.2157, 0.6906], ["O", 0.0807, 0.4211, 0.1052], ["O", 0.4313, 0.6842, 0.7101], ["O", 0.247, 0.5612, 0.1197], ["Si", 0.5684, 0.2091, 0.0659], ["Si", 0.0707, 0.6305, 0.3933], ["Si", 0.944, 0.8439, 0.9806], ["Y", 0.5359, 0.3771, 0.343], ["O", 0.1827, 0.8997, 0.4248], ["O", 0.4751, 0.468, 0.6342], ["O", 0.4789, 0.1211, 0.1162], ["O", 0.2649, 0.6864, 0.8805], ["O", 0.7794, 0.5797, 0.0918], ["O", 0.5814, 0.3109, 0.5227], ["O", 0.2518, 0.1069, 0.8062], ["Si", 0.8537, 0.7754, 0.3791], ["Si", 0.9871, 0.1043, 0.0164], ["O", 0.0772, 0.5914, 0.2608], ["O", 0.4783, 0.9032, 0.1945], ["Si", 0.9419, 0.124, 0.6214], ["Y", 0.7694, 0.2383, 0.8573], ["Y", 0.233, 0.753, 0.0846], ["Y", 0.4259, 0.796, 0.8531], ["O", 0.0487, 0.5185, 0.4759], ["O", 0.6477, 0.1362, 0.9795], ["O", 0.4923, 0.9397, 0.9781], ["O", 0.0595, 0.7705, 0.9943]]}, "run_times": ["r²SCAN and HSE06 on the channel's crystal in our DFT code (8 atoms): 279 s on 16 vCPUs (AMD EPYC).", "melt, quench and vibrations of the glass with PET-MAD, 6 runs (114 atoms): 1,018 to 1,078 s each on 4 vCPUs (Intel Xeon).", "r²SCAN relaxation of the glass in our DFT code, 6 runs (114 atoms): 362 to 572 s each on 16 vCPUs (AMD EPYC, Intel Xeon).", "levels of the glass in our DFT code, once with HSE06 and twice with dielectric-dependent PBE0, 6 runs (114 atoms): 192 to 746 s each on 16 vCPUs (AMD EPYC, Intel Xeon).", "melt and quench of the insulator on the channel with PET-MAD, 10 runs (251 atoms): 561 to 1,678 s each on 16 vCPUs (AMD EPYC, Intel Xeon).", "r²SCAN relaxation of the stack in our DFT code, 10 runs (251 atoms): 242 to 694 s each on 16 vCPUs (AMD EPYC, Intel Xeon)."]}